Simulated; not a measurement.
{"formula": "Ce2O2Te", "space_group": "I4/mmm", "property": "surface energy and band edges", "of": {"face": "(1 0 1)", "termination": "half a plane of Te, with O at 0.97 Å beneath it as cut"}, "method": {"name": "r²SCAN on a slab", "program": "dft", "known_error": "Magnets with a gap are untested, and on ten faces of other crystals ionisation energies were on average 0.8 eV too low in r²SCAN and 0.4 eV off in HSE06, and up to 1.7 and 1.1 too low."}, "notes": ["The slab was started in the crystal's magnetic order, and no other was tried at the face.", "Its f electrons can settle in other orbitals than the crystal's, which isn't checked directly. In our tests that moved a metal's surface energy by about 0.1 J/m², and made an oxide's far too high.", "The moments are sizes, for each element's outermost atoms, however deep those lie. Each is within a sphere whose radius is about 0.4 of its atom's shortest bond, so a change in that bond at the face changes the value by that alone.", "The cut leaves half of one plane on each side, and a face that ends in a whole plane can have very different values.", "The cut breaks 14.5 Ce–Te (3.51 to 3.57 Å) and 7.2 Ce–O (2.33 Å) bonds per nm², for the two new faces together.", "The slab's atoms weren't shaken in DFT, so any distortion that orders the orbitals at the face may have been missed. In our tests with a U on six faces whose ions have a choice of orbitals, shaking lowered two surface energies, by 12 and 23%.", "The slab is bare and stoichiometric. A learned potential (PET-OMat) chose its cut and starting positions, from which r²SCAN relaxed it, with its middle held. A reconstruction may have been missed.", "The values leave out spin–orbit coupling.", "The remaining notes are on the crystal's structure and ground state.", "r²SCAN leaves the 4f electron of trivalent Ce at the Fermi level, which can make an insulator a metal. A partly filled 4f shell has several states in r²SCAN, and a calculation can end in one that is up to 0.1 eV per atom above the lowest.", "Beside the open 4f shell of trivalent Ce, Eu or Yb, the gap in r²SCAN usually opens at the 4f levels, and was 4 to 8 times too narrow in our tests on five oxides.", "r²SCAN can choose the wrong magnetic order, or give one to a crystal that really has none."], "caution": "Some of these results are doubtful; see the notes after them.", "structure": {"cell": {"a": 4.079, "c": 12.968}, "sites": [["Ce", "4e", 0, 0, 0.3414], ["O", "4d", 0, 0.5, 0.25], ["Te", "2a", 0, 0, 0]], "relaxed_in": "r²SCAN", "starting_structure": "a measured one from the Crystallography Open Database", "slab": {"atoms": 60, "thickness_A": 23.4, "surface_cell": {"a": 7.08, "b": 8.16, "gamma": 73.3}}}, "values": {"surface_energy_J_per_m2": 0.85, "ionisation_energy_eV": 3.72, "electron_affinity_eV": 3.44, "gap_at_face_eV": 0.28, "tensile_surface_stress_averaged_over_directions_N_per_m": 0.2, "outer_atoms_move_out_from_slab_middle_A": {"Te": -0.26}, "moment_within_spheres_of_topmost_atoms_μB": {"Ce": 0.93}, "their_moment_within_spheres_in_the_crystal_μB": {"Ce": 0.92}}, "ground_state": {"method": "r²SCAN", "program": "dft", "energy_above_hull_meV_per_atom": 0, "magnetic_order": "ferromagnetic", "kind_of_order_is_decided_in_this_method": false}, "notes_on_the_results": {"notes": ["Those differ slightly, which adds to the error of any difference between the runs, and can by itself fail a check.", "A calculation of the band edges in HSE06 failed.", "The remaining notes are on the crystal's structure and ground state.", "A distortion to a lower symmetry strains the crystal by up to 0.6% and shifts atoms by up to 0.03 Å, which is averaged out in the structure that is given."]}, "run_times": {"this_property": ["The learned potential PET-OMat, first guess at the structure, which DFT may not use (10 atoms): 8 s on 4 vCPUs (AMD EPYC).", "The learned potential PET-OMat, screening and relaxations of candidate slabs, 3 runs (at most 96 atoms): from 30 s (1 face) to 2.5 min (12 faces) on 16 vCPUs, summing to 3.6 min.", "r²SCAN relaxation in a fixed cell, 5 runs (spin-polarised, cell with vacuum): from 2.1 min (20 atoms, 18 k-points, 6 steps) to 26 min (60 atoms, 12 k-points, 14 steps) on 16 vCPUs (AMD EPYC), summing to 42 min.", "r²SCAN single point, 13 runs (spin-polarised): from 31 s (10 atoms, 140 k-points) to 6.2 min (60 atoms, 16 k-points, cell with vacuum) on 16 vCPUs, summing to 29 min.", "r²SCAN single point with band energies, 4 runs (spin-polarised, cell with vacuum): from 4.1 min (30 atoms, 28 k-points, bands at 32 k-points) to 11 min (60 atoms, 16 k-points, bands at 20 k-points) on 16 vCPUs, summing to 29 min.", "HSE06 single point with band energies (5 atoms, 64 k-points, bands at 2 k-points, spin-polarised): 5.3 min on 16 vCPUs (AMD EPYC).", "r²SCAN single point with band energies, 2 runs (5 atoms, bands at 1 k-point, spin-polarised): 36 s (64 k-points) and 86 s (243 k-points) on 4 vCPUs (AMD EPYC).", "HSE06 single point, with its SCF unconverged, 8 runs (spin-polarised, cell with vacuum): from 4.7 min (20 atoms, 16 k-points) to 30 min (40 atoms, 6 k-points) on 16 vCPUs, summing to 2.3 h.", "r²SCAN relaxation in a fixed cell, with its SCF unconverged, 2 runs (spin-polarised, cell with vacuum): 7.2 min (40 atoms, 9 k-points) and 11 min (30 atoms, 36 k-points) on 16 vCPUs (AMD EPYC).", "r²SCAN relaxation in a fixed cell, 2 runs (spin-polarised, cell with vacuum): 24 min (30 atoms, 36 k-points, 4 steps) and 26 min (40 atoms, 9 k-points, 6 steps) on 32 vCPUs (AMD EPYC).", "r²SCAN relaxation in a fixed cell (20 atoms, 36 k-points, spin-polarised, cell with vacuum, 5 steps): 9.5 min on 16 vCPUs (AMD EPYC).", "r²SCAN single point, with its SCF unconverged (40 atoms, 16 k-points, spin-polarised, cell with vacuum): 14 min on 16 vCPUs (Intel Xeon).", "r²SCAN single point (40 atoms, 16 k-points, spin-polarised, cell with vacuum): 30 min on 32 vCPUs (AMD EPYC).", "r²SCAN single point, 2 runs (spin-polarised, cell with vacuum): 4.2 min (20 atoms, 16 k-points) and 18 min (40 atoms, 4 k-points) on 16 vCPUs.", "Together these used 125 vCPU-hours.", "These runs were for 4 cuts of its faces together."]}}